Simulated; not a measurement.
{"formula": "Ag2Sb2S5", "space_group": "P-1", "property": "Bader charges", "method": {"name": "r²SCAN, with Bader's analysis of the density", "program": "our DFT code", "known_error": "In our tests on over 100 crystals, our DFT code's and VASP's mean charges of an element differed by 0.01 e in the median, and by about 0.3 e at most, in perchlorates, where our DFT code's match a calculation with all the electrons."}, "notes": ["Sites are numbered by element in the order of the structure's list, and are given only where an element's atoms differ by 0.05 e or more.", "A Bader charge is not an oxidation state: in a salt it's usually smaller, and in an alloy it also counts how the atoms share the space.", "Our own script averages the atoms' charges, and gives any maximum of the density on a bond between two like atoms of a non-metal or metalloid to those atoms.", "The values leave out spin–orbit coupling.", "The remaining notes are on the crystal's structure and ground state.", "r²SCAN puts Cu's and Ag's filled d levels too high, so such a compound's gap is typically 0.6 to 1.1 eV too narrow, and can close."], "structure": {"cell": {"a": 4.343, "b": 7.182, "c": 8.009, "alpha": 107.71, "beta": 100.53, "gamma": 104.02}, "sites": [["Ag", "2i", 0.48, 0.062, 0.8281], ["Sb", "2i", 0.167, 0.3876, 0.2743], ["S", "1a", 0, 0, 0], ["S", "2i", 0.4615, 0.7437, 0.5547], ["S", "2i", 0.4261, 0.4119, 0.8597]], "relaxed_in": "r²SCAN", "starting_structure": "a calculated one from the Alexandria database"}, "values": {"mean_charges_e": {"Ag": 0.45, "Sb": 1.24, "S": -0.68}, "charges_of_unlike_sites_e": {"S1": -0.86, "S2": -0.84, "S3": -0.42}, "mean_basin_volumes_Å3": {"Ag": 22.0, "Sb": 22.5, "S": 26.2}}, "ground_state": {"method": "r²SCAN", "program": "our DFT code", "energy_above_hull_meV_per_atom": 100, "magnetic_order": "none"}, "run_times": {"this_property": ["Our DFT code, r²SCAN single point with Bader charges (9 atoms, 200 k-points): 10 s on 16 vCPUs (AMD EPYC)."]}}